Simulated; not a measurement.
{"material": "amorphous SiO₂/largely crystalline HfO₂ with an oxide layer of 75% Sm and 25% Ti", "family": "dipole layers between amorphous silica and largely crystalline hafnia", "design": {"dopant": "Ti", "codopant": "Sm", "share": 75}, "added_cations_1e14_per_cm2": {"Sm": 5.44, "Ti": 1.81}, "method": "Learned potentials made this structure. NEP89 quenched the two films, and PET-MAD relaxed them, and then, with every mass set to 25 u, melted the middle of the stack at 5000 K, held it at 3200 K for 4.5 ps, cooled it to 1400 K in 9 ps and then to 100 K, and relaxed it. r²SCAN in our DFT code at 500 eV (PAW, Γ point, dipole correction) then relaxed it for up to 12 steps, towards 0.12 eV/Å. Atoms tagged 0 stayed where the potentials put them, and those tagged 2 moved as one body. The undoped stacks' and crystalline oxides' values were calculated beforehand in our DFT code, with the same PAW files. A threshold shift is the vacuum step of a blank, which is the same stack with a layer of HfO₂, less this stack's. The learned potential is poor for open 4f shells, so it melted Y in place of Sm, and only the DFT relaxation tells the two apart. There Sm is trivalent, with its 4f electrons held in the core, so their levels are left out of the gap.", "check_against_measurements": "This method missed its check: for six elements, differences between mean shifts were 0.32 V off, where 0.25 was allowed and predicting no change gives 0.44. That supports a large change's direction, and not its size. The other quantities are unchecked. No measured shift was compared for Sm. Measured with Ti alone, in other stacks: about +0.25 V for 1 nm of its oxide (Maeng et al., Applied Physics Letters 96, 082905, 2010).", "limits": "There is no silicon channel, gate metal or fixed charge, and the layer was put at the interface by hand. The potentials have no explicit long-range electrostatics. PET-MAD's energies favour large dipoles more than r²SCAN's do, so it probably exaggerates differences between layers. The slab's free faces can set its gap. The melt's height is fixed by an assumed volume for each oxide, which the added thickness mostly repeats.", "note": "This is one small glass. Its step scatters from glass to glass by 0.6 to 1.2 V, depending on the layer, so only the mean of many is a prediction. A state's shares are as our DFT code divides it among the atoms, and another division would give other shares.", "caution": "Some of these results are doubtful; see the notes after them.", "zero_of_the_shifts": "The blank only adds HfO₂ to HfO₂, which should shift nothing, yet its vacuum step lies 0.26 ± 0.05 V from that of the stack with no layer, for an unknown cause. So the zero of these shifts is unsure by about that much, and those from the blank were mostly more negative than the measured ones.", "threshold_shift_of_all_cells_V": {"mean": -0.375, "standard_error": 0.073, "cells": 128, "mean_from_the_stack_with_no_layer": -0.11}, "r2SCAN": {"vacuum_step_hafnia_less_silica_eV": -1.77, "slab_gap_eV": 3.151, "highest_filled_state_shares": {"Si": 0.04, "O": 0.94, "Hf": 0.0, "Ti": 0.01, "Sm": 0.01}, "lowest_empty_state_shares": {"Si": 0.0, "O": 0.2, "Hf": 0.05, "Ti": 0.74, "Sm": 0.01}, "threshold_shift_V": 0.297, "largest_force_left_eV_per_angstrom": 0.118, "dopants": {"Sm": {"effective_coordination_number": 5.61, "oxygen_bond_angstrom": 2.333, "share_of_its_oxygens_on_Si": 0.39, "share_of_its_oxygens_on_Hf": 0.61}, "Ti": {"effective_coordination_number": 4.1, "oxygen_bond_angstrom": 1.848, "share_of_its_oxygens_on_Si": 0.12, "share_of_its_oxygens_on_Hf": 0.5}}, "Si_O_Si_bridges": 43, "oxygens_on_one_Si": 10, "O_O_bonds": 0}, "structure_from_the_learned_potentials": {"cell_angstrom": [10.5, 10.5, 29.0], "elements": "Si Si O O O O O Si O O Si O O O Si O O O Si O O Si Si O O O O Si O O O O Si O Si O Si O Si O O O O O Si O Si Si Si O O Si Si O O O O O O Si O O O O O Si O Si Si O Si O O O O Hf O Hf Hf Hf O O O O O O Hf Hf Hf O O O Hf Hf Hf O O O O O Hf O O O O Hf Hf O O Hf O Hf O O O Hf Hf O O O Hf Hf O O Hf O Hf Hf O Hf O Hf O O O O O O O O O O O O O Ti O Sm O O O O O O O O Sm Sm O Ti Sm Sm O O Sm", "tags": "000111010100000011001001000110110001111011011111100000000101101100010110222122122112112112122112112122221111222212121212121111222122111111112222111111111111111111111", "positions_angstrom": [[7.484, 8.54, 6.065], [7.099, 0.85, 6.053], [1.597, 6.34, 5.722], [5.897, 0.132, 11.676], [0.98, 9.224, 15.91], [7.826, 8.598, 10.996], [4.735, 9.194, 8.731], [1.24, 8.115, 10.859], [6.748, 2.186, 5.187], [8.486, 0.588, 11.124], [2.865, 2.581, 6.19], [6.34, 3.605, 7.297], [8.898, 7.745, 6.111], [1.711, 3.65, 5.753], [1.023, 4.974, 6.364], [5.766, 0.5, 6.953], [1.602, 6.867, 14.766], [10.002, 3.792, 14.182], [5.43, 6.338, 5.828], [4.28, 2.982, 5.55], [6.594, 2.583, 10.965], [6.027, 9.98, 8.203], [9.657, 0.68, 7.883], [10.114, 2.997, 11.507], [5.428, 6.012, 7.443], [2.886, 7.628, 7.679], [1.308, 4.886, 7.966], [5.266, 5.584, 13.176], [1.141, 6.624, 10.231], [9.919, 5.189, 6.172], [6.642, 0.476, 9.297], [0.421, 5.417, 12.539], [6.574, 5.019, 8.08], [10.076, 2.051, 8.678], [5.82, 3.424, 5.756], [1.691, 2.802, 9.962], [6.956, 1.012, 10.781], [5.04, 4.749, 11.811], [0.658, 6.727, 13.434], [6.456, 7.503, 5.399], [3.635, 1.009, 10.296], [10.07, 4.572, 9.618], [7.07, 8.876, 7.613], [9.727, 7.096, 14.181], [5.612, 3.851, 10.611], [6.498, 4.832, 9.663], [0.376, 3.761, 12.754], [4.263, 0.583, 11.807], [8.963, 9.604, 10.484], [3.097, 2.569, 7.789], [2.08, 8.963, 5.593], [1.762, 10.338, 6.424], [2.645, 7.499, 6.075], [8.332, 1.097, 7.073], [2.472, 10.2, 7.867], [7.482, 9.965, 5.253], [10.321, 6.966, 8.123], [2.499, 8.766, 10.081], [4.007, 6.961, 5.385], [0.481, 5.779, 9.04], [4.488, 2.131, 19.462], [2.395, 1.121, 5.669], [9.302, 9.985, 8.916], [4.315, 3.43, 9.781], [0.201, 0.15, 6.753], [9.241, 6.435, 7.002], [7.943, 5.784, 7.693], [0.084, 3.035, 9.918], [3.154, 8.936, 8.601], [10.449, 9.067, 10.925], [3.157, 2.374, 9.433], [5.884, 4.93, 5.101], [5.671, 4.183, 21.883], [5.673, 7.684, 21.876], [8.199, 0.69, 22.077], [5.581, 7.889, 19.765], [8.196, 7.688, 22.074], [4.415, 0.683, 23.46], [5.889, 0.703, 19.774], [9.664, 4.186, 23.472], [2.945, 7.68, 22.067], [6.996, 5.983, 16.19], [9.273, 3.754, 18.455], [0.424, 0.696, 21.879], [7.385, 3.371, 15.659], [3.847, 7.288, 18.998], [4.416, 4.181, 23.466], [5.627, 7.656, 16.147], [0.06, 7.491, 16.142], [5.704, 2.435, 23.84], [9.424, 0.09, 17.033], [0.42, 4.184, 21.889], [9.665, 7.687, 23.461], [8.327, 5.566, 17.956], [0.335, 4.289, 19.729], [3.265, 2.429, 23.895], [4.552, 9.738, 19.428], [1.564, 5.881, 20.169], [0.456, 9.438, 23.823], [8.937, 7.658, 17.291], [1.833, 9.434, 22.356], [0.422, 7.682, 21.878], [2.949, 0.687, 22.07], [3.266, 9.431, 23.881], [6.691, 4.18, 18.091], [8.257, 9.414, 18.19], [5.664, 4.039, 19.811], [7.066, 0.651, 18.152], [8.515, 5.942, 23.894], [9.668, 0.688, 23.464], [5.675, 0.694, 21.881], [1.829, 2.434, 22.369], [9.763, 5.435, 16.39], [5.704, 9.435, 23.828], [1.464, 4.261, 17.932], [7.081, 5.936, 22.365], [2.876, 2.635, 18.426], [8.196, 4.187, 22.086], [3.863, 8.648, 16.236], [3.266, 5.936, 23.892], [0.361, 7.698, 19.82], [7.083, 9.438, 22.364], [1.628, 2.73, 20.068], [0.039, 2.26, 16.358], [2.903, 5.884, 17.978], [6.896, 2.486, 20.293], [4.413, 7.681, 23.455], [1.828, 5.931, 22.368], [8.517, 9.437, 23.892], [5.606, 4.224, 16.28], [0.455, 5.938, 23.84], [7.08, 2.438, 22.371], [6.517, 5.976, 20.056], [2.072, 0.781, 14.934], [6.955, 9.408, 20.223], [3.796, 9.701, 12.534], [2.028, 4.266, 15.437], [1.316, 7.318, 17.836], [1.744, 9.1, 20.131], [2.072, 0.836, 17.72], [8.517, 2.436, 23.899], [5.704, 5.935, 23.832], [0.456, 2.433, 23.843], [2.945, 4.183, 22.083], [4.298, 1.835, 12.761], [0.464, 3.987, 15.964], [6.83, 6.093, 13.12], [2.836, 9.249, 18.258], [4.475, 6.994, 13.356], [4.133, 2.914, 16.684], [1.813, 3.177, 12.932], [5.002, 4.466, 14.35], [6.464, 8.171, 17.922], [9.505, 9.071, 19.59], [4.398, 5.923, 16.647], [6.407, 8.639, 14.688], [8.268, 5.232, 14.491], [6.202, 8.415, 12.575], [1.444, 7.851, 12.493], [0.909, 0.582, 16.282], [8.39, 2.138, 17.196], [2.822, 8.852, 14.308], [3.861, 4.492, 19.033], [9.517, 6.046, 19.504], [3.258, 2.691, 14.352]]}, "structure_after_r2SCAN": {"cell_angstrom": [10.5, 10.5, 29.0], "elements": "Si Si O O O O O Si O O Si O O O Si O O O Si O O Si Si O O O O Si O O O O Si O Si O Si O Si O O O O O Si O Si Si Si O O Si Si O O O O O O Si O O O O O Si O Si Si O Si O O O O Hf O Hf Hf Hf O O O O O O Hf Hf Hf O O O Hf Hf Hf O O O O O Hf O O O O Hf Hf O O Hf O Hf O O O Hf Hf O O O Hf Hf O O Hf O Hf Hf O Hf O Hf O O O O O O O O O O O O O Ti O Sm O O O O O O O O Sm Sm O Ti Sm Sm O O Sm", "tags": "000111010100000011001001000110110001111011011111100000000101101100010110222122122112112112122112112122221111222212121212121111222122111111112222111111111111111111111", "positions_angstrom": [[7.484, 8.54, 6.065], [7.099, 0.85, 6.053], [1.597, 6.34, 5.722], [5.998, 0.094, 11.582], [1.302, 8.994, 16.066], [7.952, 8.543, 10.908], [4.735, 9.194, 8.731], [1.279, 8.082, 10.851], [6.748, 2.186, 5.187], [8.561, 0.565, 11.091], [2.865, 2.581, 6.19], [6.34, 3.605, 7.297], [8.898, 7.745, 6.111], [1.711, 3.65, 5.753], [1.023, 4.974, 6.364], [5.766, 0.5, 6.953], [1.762, 6.698, 14.705], [10.19, 3.57, 14.169], [5.43, 6.338, 5.828], [4.28, 2.982, 5.55], [6.69, 2.585, 10.938], [6.027, 9.98, 8.203], [9.657, 0.68, 7.883], [10.164, 2.918, 11.489], [5.428, 6.012, 7.443], [2.886, 7.628, 7.679], [1.308, 4.886, 7.966], [5.372, 5.498, 13.138], [1.134, 6.601, 10.226], [9.919, 5.189, 6.172], [6.704, 0.487, 9.252], [0.534, 5.268, 12.537], [6.574, 5.019, 8.08], [10.076, 2.051, 8.678], [5.82, 3.424, 5.756], [1.723, 2.787, 9.942], [7.044, 1.014, 10.73], [5.022, 4.718, 11.772], [0.794, 6.596, 13.395], [6.456, 7.503, 5.399], [3.66, 0.942, 10.21], [10.08, 4.551, 9.634], [7.07, 8.876, 7.613], [9.891, 7.006, 14.16], [5.647, 3.814, 10.596], [6.511, 4.824, 9.66], [0.506, 3.606, 12.726], [4.362, 0.519, 11.682], [9.058, 9.593, 10.454], [3.097, 2.569, 7.789], [2.08, 8.963, 5.593], [1.762, 10.338, 6.424], [2.645, 7.499, 6.075], [8.332, 1.097, 7.073], [2.472, 10.2, 7.867], [7.482, 9.965, 5.253], [10.321, 6.966, 8.123], [2.534, 8.73, 10.082], [4.007, 6.961, 5.385], [0.469, 5.765, 9.035], [4.781, 1.892, 19.348], [2.395, 1.121, 5.669], [9.368, 9.958, 8.894], [4.369, 3.358, 9.765], [0.201, 0.15, 6.753], [9.241, 6.435, 7.002], [7.943, 5.784, 7.693], [0.118, 3.016, 9.902], [3.154, 8.936, 8.601], [10.538, 9.093, 10.946], [3.183, 2.34, 9.41], [5.884, 4.93, 5.101], [5.989, 3.931, 21.752], [5.991, 7.431, 21.746], [8.516, 0.438, 21.946], [5.852, 7.662, 19.635], [8.514, 7.436, 21.943], [4.732, 0.431, 23.33], [6.158, 0.447, 19.659], [9.982, 3.934, 23.341], [3.262, 7.428, 21.936], [7.216, 5.774, 16.16], [9.529, 3.577, 18.36], [0.742, 0.444, 21.748], [7.498, 3.167, 15.457], [4.12, 7.048, 18.932], [4.734, 3.929, 23.335], [5.89, 7.464, 16.027], [0.262, 7.292, 16.108], [6.022, 2.183, 23.709], [9.647, -0.166, 16.878], [0.738, 3.931, 21.758], [9.982, 7.434, 23.33], [8.53, 5.371, 17.978], [0.605, 4.063, 19.632], [3.583, 2.177, 23.764], [4.836, 9.482, 19.362], [1.875, 5.633, 20.04], [0.774, 9.186, 23.692], [9.168, 7.409, 17.299], [2.151, 9.182, 22.225], [0.74, 7.43, 21.748], [3.266, 0.434, 21.939], [3.584, 9.179, 23.75], [6.956, 3.858, 17.948], [8.512, 9.192, 18.104], [5.956, 3.758, 19.685], [7.248, 0.367, 17.991], [8.833, 5.689, 23.763], [9.986, 0.435, 23.333], [5.993, 0.441, 21.75], [2.146, 2.181, 22.238], [9.979, 5.261, 16.348], [6.022, 9.182, 23.697], [1.727, 4.011, 17.857], [7.398, 5.684, 22.235], [3.14, 2.42, 18.356], [8.514, 3.934, 21.955], [4.194, 8.511, 16.147], [3.584, 5.684, 23.761], [0.619, 7.479, 19.711], [7.401, 9.186, 22.233], [1.909, 2.488, 19.984], [0.257, 2.062, 16.285], [3.15, 5.655, 17.947], [7.213, 2.221, 20.158], [4.731, 7.429, 23.325], [2.146, 5.678, 22.237], [8.835, 9.185, 23.761], [5.795, 4.055, 16.197], [0.773, 5.686, 23.709], [7.398, 2.185, 22.24], [6.896, 5.714, 19.832], [2.182, 0.514, 14.799], [7.273, 9.168, 20.092], [3.934, 9.634, 12.416], [2.188, 4.159, 15.348], [1.557, 7.04, 17.763], [2.019, 8.851, 20.058], [2.304, 0.705, 17.583], [8.834, 2.184, 23.769], [6.022, 5.683, 23.702], [0.774, 2.181, 23.712], [3.263, 3.93, 21.952], [4.462, 1.808, 12.58], [0.658, 3.817, 15.95], [6.924, 5.996, 12.983], [3.061, 9.064, 18.095], [4.606, 6.903, 13.454], [4.335, 2.725, 16.6], [1.934, 2.994, 12.826], [5.205, 4.349, 14.283], [6.711, 7.964, 17.806], [9.829, 8.909, 19.465], [4.608, 5.747, 16.579], [6.734, 8.507, 14.65], [8.416, 5.04, 14.348], [6.346, 8.36, 12.497], [1.521, 7.75, 12.458], [1.075, 0.376, 16.215], [8.535, 1.952, 17.047], [2.999, 8.71, 14.252], [4.157, 4.253, 18.952], [9.804, 5.812, 19.485], [3.401, 2.472, 14.31]]}, "notes_on_the_results": {"known_limit": "Where our DFT code holds a lanthanide's 4f shell in the core, it uses pslibrary's PAW files with an added f projector. That projector was set by agreement with VASP, so a repeat in VASP isn't wholly independent. "}, "run_times": ["melt and quench of 2 cells with the learned potential PET-MAD, 64 runs (165 atoms): 2,816 to 5,030 s each on 4 vCPUs (AMD EPYC, Intel Xeon).", "r²SCAN relaxation in our DFT code, 128 runs (165 atoms): 167 to 1,316 s each on 16 vCPUs (AMD EPYC, Intel Xeon).", "HSE06 single point in our DFT code, 4 runs (165 atoms): 504 to 948 s each on 16 vCPUs (AMD EPYC, Intel Xeon)."]}